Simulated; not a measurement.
{"formula": "Ba3LaInW2O12", "space_group": "R3m", "property": "spin–orbit splittings at the band edges", "method": {"name": "r²SCAN with spin–orbit coupling", "program": "dft", "known_error": "In our tests on 11 semiconductors with no atom heavier than tellurium, r²SCAN's split-off energies were typically 5% under the measured ones (in Carrier and Wei, arXiv:cond-mat/0403409), while its gaps are usually too narrow, and its spin splittings have had only one test against measurement (Sakano et al., arXiv:1205.3005)."}, "notes": ["The bands, and so the gap, were made self-consistent with spin–orbit coupling, with no atom moved.", "Coordinates of k are in the reciprocal axes of the conventional cell.", "The remaining notes are on the crystal's structure and ground state.", "In a wide-gap oxide of Ti, V, Nb, Ta, Mo or W, the gap in r²SCAN is typically 0 to 15% below the measured edge of absorption, by our tests."], "values": {"r²SCAN_gap_without_the_coupling_eV": 3.4, "r²SCAN_gap_with_the_coupling_eV": 3.36, "valence_top_at": "near k = (0.18, 0, 1.27)", "conduction_bottom_at": "near k = (0.46, 0, 1.33)", "valence_spin_splitting_meV": 0, "conduction_spin_splitting_meV": 7, "conduction_spin_splitting_coefficient_α_eV_Å": "under 0.05"}, "structure": {"cell": {"a": 5.733, "c": 27.614}, "sites": [["Ba", "3a", 0, 0, 0], ["Ba", "3a", 0, 0, 0.158], ["Ba", "3a", 0, 0, 0.5793], ["La", "3a", 0, 0, 0.4293], ["In", "3a", 0, 0, 0.2892], ["W", "3a", 0, 0, 0.7119], ["W", "3a", 0, 0, 0.8657], ["O", "9b", 0.1577, 0.8423, 0.9093], ["O", "9b", 0.161, 0.839, 0.7457], ["O", "9b", 0.1711, 0.8289, 0.4969], ["O", "9b", 0.1738, 0.8262, 0.3343]], "relaxed_in": "r²SCAN", "starting_structure": "a calculated one from the Materials Project"}, "ground_state": {"method": "r²SCAN", "program": "dft", "energy_above_hull_meV_per_atom": 50, "magnetic_order": "none"}, "notes_on_the_results": {"notes": ["Without the coupling, neither edge is a threefold level that lies clear of the other bands, so no split-off energy is given.", "Spins at the valence edge: the band's two branches lie within 1 meV of each other. The edge is a valley away from the k-points at which time reversal makes them meet, so it has no linear coefficient.", "Spins at the conduction edge: the band's two branches lie 7.4 meV apart. The edge lies 0.161 Å⁻¹ from the zone-boundary point k = (0, 0.5, 1), where time reversal makes them meet, and 6.8 meV lower than the band there. Near that point they have no splitting that is linear in k, or one with a coefficient under 0.05 eV Å. The fit gives about 0.036, which is too small to be resolved here."]}, "run_times": {"this_property": ["r²SCAN+SOC single point with band energies (19 atoms, 32 k-points, with a search for the band edges over many further k-points): 40 s on 16 vCPUs (AMD EPYC)."]}}